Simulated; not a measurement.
{"material": "amorphous SrTiO₃", "defect": "In in place of Ti", "method": "These results are calculated by density functional theory, in the hybrid HSE06 unless a key names another functional. The film is modelled by 6 periodic cells, with no surface, which were chosen from 8 for a low energy and a wide gap. First the learned potential PET-MAD-S 1.6 quenched them from the melt at about 60 K/ps, with springs to keep hot anions from pairing. r²SCAN then aged each by keeping whichever of over 100 local disturbances lowered it, and r²SCAN+rVV10 relaxed it to zero stress. Plain r²SCAN then relaxed its atoms once more. Each site is a random Ti atom of a cell. The film only relaxes about the defect, and isn't melted or annealed with it, so an impurity that was there during growth may be bonded otherwise. Our plane-wave PAW DFT code relaxed each charge at fixed volume and spin, first in r²SCAN (500 eV) from distorted starts and from the neighbouring charges' structures, and then in HSE06 (450 eV) from the best of those, at Γ. Spin–orbit coupling and zero-point motion are left out. Charged cells have Kumagai and Oba's correction, and vertical levels that of Gake et al., both in our own code, with the film's dielectric constants from perturbation theory in r²SCAN, at Γ in one to three of its cells.", "known_error": "In our tests, mostly on vacancies, H and main-group guests in oxides and nitrides, a site's thermodynamic level in HSE06 moved by 0.05 eV in VASP at the same structures (root mean square), by 0.2 in a cell four times as large, and by 0.2 with 60% more starts, which moved a mean of six sites by 0.1. Most hardly moved, and a few by 1 eV or more. Those starts moved HSE06's vertical levels by 0.4 eV, and formation energies in both HSE06 and r²SCAN by 0.2, apart from two sites in Si₃N₄. Where we compared them, HSE06's gaps of such cells lay from about 1.5 eV under measured ones (SiO₂ and AlN) to about 1 over (Nb₂O₅), so whether a level near an edge is in a real film's gap isn't settled.", "check_against_measurements": "In HSE06, eleven vertical levels in amorphous oxides were 0.9 eV from measured absorption, photoemission and detrapping energies (root mean square), which misses our bar of 0.6, though an absorption also has the attraction that these leave out. The error in a change was 1.2 eV, against 2.1 for predicting none. HSE06's thermodynamic levels in two silicate glasses failed against redox potentials in melts: under 80% of pairs were in order, and changes were worse than predicting none. A melt compensates each charge and these cells don't, and the errors follow the defect's charge, by about 1 eV for each unit.", "definitions": "A level is the Fermi level at which two relaxed charges are equal in energy, whatever barrier lies between them. A vertical level keeps the atoms of its first charge, and has no attraction between electron and hole. Each method's edges are its own highest filled and lowest empty levels of the same cell with nothing added. They can be tail states, and they and the film's own traps can lie on the miscoordinated atoms that a fast quench leaves. U is the level at which a charge gains an electron less that at which it loses one. It is given only at sites where every carrier is on or beside the defect, and the spin on the In changes in both steps with no bond between anions made or broken, so its mean needn't be the difference of the mean levels. A carrier counts as spread if under about half of it lies in a sphere of 15 atoms' volume. So small a cell can't hold a shallow, hydrogen-like state. A state with no unpaired electron is spin-restricted. Each method has its own state of each charge, which is the lowest that it found, except that one with a spread carrier has to be 0.7 eV lower to count, and one with a carrier trapped elsewhere 0.5 eV. Charges that weren't tried can be lower, as the film itself can trap further carriers. A bond is any contact within 0.45 Å of the covalent radii's sum that no third atom bridges at over 80°. Formation energies have the Fermi level at the method's own valence edge, and exchange atoms with tetragonal In and ω-Ti. They leave out what the glass itself gained, where undoing the defect shows a gain. If the In held all the change, its formal valence would be the charge plus 4. An atom's spin or share is that in its Voronoi cell.", "charges_tried": ["0", "−1", "−2", "−3"], "site": "2 of 6", "place_angstrom": [7.25, 0.69, 4.36], "bonds_of_the_Ti_that_was_there_in_r2scan": "O at 1.73, O at 1.90, O at 1.96, O at 1.97, O at 2.11 Å", "the_host_cells_atoms_by_number_of_bonds_in_r2scan": {"O": {"3": 7, "4": 38, "5": 17, "6": 1}, "Sr": {"6": 3, "7": 11, "8": 7}, "Ti": {"5": 13, "6": 8}}, "structure_before_relaxing_made_from_the_r2scan_host": {"lattice_angstrom": [[11.534, 0.091, -0.098], [0.096, 11.229, 0.126], [-0.103, 0.135, 11.488]], "positions_angstrom": {"O1": [8.38, 7.95, 10.13], "O2": [4.61, 2.37, 6.83], "O3": [7.2, 2.28, 3.67], "O4": [6.76, 10.89, 2.74], "O5": [7.69, 5.24, 9.97], "O6": [11.36, -0.36, 6.58], "O7": [10.7, 9.31, 10.95], "O8": [5.67, 4.85, 3.62], "O9": [4.94, 5.02, 6.46], "O10": [11.54, 4.86, 2.62], "O11": [4.14, 9.87, 1.78], "O12": [8.51, 5.2, 7.33], "O13": [3.15, 4.48, 2.19], "O14": [4.56, 5.57, 9.33], "O15": [10.23, 6.51, 8.68], "O16": [1.41, 1.75, 7.36], "O17": [5.02, 7.64, 6.05], "O18": [3.76, 7.0, 0.78], "O19": [5.46, 4.65, 0.82], "O20": [0.33, 8.1, 3.6], "O21": [6.53, 7.17, 8.21], "O22": [9.81, 6.85, 0.97], "O23": [11.4, 7.83, 6.53], "O24": [1.62, 9.09, 1.48], "O25": [8.96, 10.91, 8.82], "O26": [3.19, 9.41, 5.49], "O27": [11.47, 4.99, 6.57], "O28": [7.62, 8.98, 4.73], "O29": [4.01, 6.8, 3.72], "O30": [1.6, 4.91, 4.54], "O31": [1.08, 2.58, 1.64], "O32": [8.16, 2.4, 9.45], "O33": [10.43, 3.26, 4.6], "O34": [7.47, 1.26, 6.22], "O35": [4.3, 1.91, 1.58], "O36": [8.81, 4.68, 2.22], "O37": [8.95, 0.12, 3.73], "O38": [-1.6, 1.86, 7.68], "O39": [2.69, 11.01, 11.24], "O40": [9.75, 9.31, 2.16], "O41": [7.08, 6.46, 5.16], "O42": [8.62, 1.1, 1.15], "O43": [3.93, 11.09, 7.53], "O44": [9.85, 6.05, 4.87], "O45": [2.6, 3.55, 10.88], "O46": [1.91, 8.58, 10.61], "O47": [6.22, 7.1, 2.01], "O48": [0.29, 2.51, 9.98], "O49": [0.62, 5.16, 0.01], "O50": [7.99, 9.84, 0.37], "O51": [10.23, 3.5, 0.21], "O52": [2.38, 2.31, 4.07], "O53": [5.19, 2.52, 10.67], "O54": [3.86, 8.23, 8.31], "O55": [6.14, 9.72, 6.91], "O56": [5.38, 0.42, 4.87], "O57": [0.51, 10.89, 3.69], "O58": [8.76, 8.02, 7.04], "O59": [0.46, 11.06, 9.52], "O60": [2.68, 6.05, 7.46], "O61": [5.0, 9.24, 10.86], "O62": [0.21, 11.08, 0.99], "O63": [6.3, 0.81, 8.45], "Sr64": [5.18, 9.21, 3.76], "Sr65": [6.05, 3.64, 8.62], "Sr66": [1.92, 0.25, 5.49], "Sr67": [8.41, 7.09, 3.1], "Sr68": [1.54, 6.69, 1.9], "Sr69": [2.83, 1.34, 9.32], "Sr70": [2.33, 0.44, 1.95], "Sr71": [2.2, 6.3, 9.93], "Sr72": [10.47, 1.81, 2.69], "Sr73": [7.65, 3.33, 0.41], "Sr74": [10.14, 9.52, 5.13], "Sr75": [10.64, 9.05, 8.55], "Sr76": [5.95, 6.85, 10.92], "Sr77": [9.91, 0.92, 10.69], "Sr78": [8.11, 4.1, 5.07], "Sr79": [2.45, 3.83, 6.55], "Sr80": [1.92, 7.34, 5.42], "Sr81": [4.8, 2.63, 3.85], "Sr82": [10.02, 4.0, 8.96], "Sr83": [5.58, 0.08, 0.41], "Sr84": [6.84, 9.65, 9.26], "Ti85": [10.31, 6.44, 6.81], "Ti86": [1.03, 10.15, 11.15], "Ti87": [4.27, 9.33, 6.96], "Ti88": [4.43, 6.47, 7.77], "Ti89": [-0.35, 4.73, 4.76], "Ti90": [0.15, 9.56, 2.52], "Ti91": [4.87, 5.97, 2.19], "Ti92": [7.12, 8.12, 6.22], "Ti93": [3.61, 8.89, 0.33], "Ti94": [4.18, 3.4, 11.87], "Ti95": [9.34, 8.48, 0.13], "Ti96": [5.41, 0.78, 6.79], "Ti97": [8.18, 6.44, 8.71], "Ti98": [11.46, 0.96, 7.76], "Ti99": [0.76, 3.48, 11.42], "Ti100": [10.25, 5.04, 1.25], "Ti101": [8.2, 1.19, 8.06], "Ti102": [8.43, 10.74, 2.06], "Ti103": [5.31, 6.03, 5.0], "Ti104": [1.8, 3.7, 3.04], "In105": [7.25, 0.69, 4.36]}}, "gap_in_hse06_ev": 5.0, "gap_in_r2scan_ev": 3.65, "levels": [{"charges": "0/−1", "above_valence_edge_in_hse06_ev": 1.26, "below_conduction_edge_in_hse06_ev": 3.74, "above_valence_edge_in_r2scan_ev": 0.6, "notes_on_hse06": ["Here the spin changes on the atoms beside the In, and hardly on the In itself."]}, {"charges": "−1/−2", "above_valence_edge_in_hse06_ev": 3.87, "below_conduction_edge_in_hse06_ev": 1.14, "above_valence_edge_in_r2scan_ev": 3.01}, {"charges": "−2/−3", "above_valence_edge_in_hse06_ev": 3.26, "below_conduction_edge_in_hse06_ev": 1.74, "above_valence_edge_in_r2scan_ev": 2.53}, {"charges": "−1/−3", "above_valence_edge_in_hse06_ev": 3.56, "below_conduction_edge_in_hse06_ev": 1.44, "above_valence_edge_in_r2scan_ev": 2.77}], "vertical_levels": [{"from_charge": "0", "to_charge": "−1", "above_valence_edge_in_hse06_ev": 3.03, "below_conduction_edge_in_hse06_ev": 1.97}, {"from_charge": "−1", "to_charge": "0", "above_valence_edge_in_hse06_ev": 0.05, "below_conduction_edge_in_hse06_ev": 4.95}, {"from_charge": "−2", "to_charge": "−1", "above_valence_edge_in_hse06_ev": 1.64, "below_conduction_edge_in_hse06_ev": 3.36}, {"from_charge": "−2", "to_charge": "−3", "above_valence_edge_in_hse06_ev": 4.42, "below_conduction_edge_in_hse06_ev": 0.58}, {"from_charge": "−3", "to_charge": "−2", "above_valence_edge_in_hse06_ev": 2.03, "below_conduction_edge_in_hse06_ev": 2.97}], "u_by_charge_in_hse06_ev": {"−2": -0.6}, "gained_by_the_glass_itself_in_hse06_ev": 0.03, "states_in_hse06": [{"charge": "0", "unpaired_electrons": 1, "carriers": "on or beside the defect", "lowest_of_the_charges_tried_at_fermi_levels": "below 1.26 eV", "formation_energy_in_r2scan_ev": 6.87, "bonds_of_the_added_In": "O at 2.12, O at 2.13, O at 2.17, O at 2.18, O at 2.19, O at 2.27 Å", "atoms_with_most_spin": [{"atom": "O3", "spin": 0.89, "from_the_added_atom_angstrom": 2.2, "bonds": "In at 2.17, Sr at 2.46, Sr at 2.51 Å"}], "other_minima": [{"uncorrected_energy_over_this_in_hse06_ev": 0.07, "unpaired_electrons": 1}, {"uncorrected_energy_over_this_in_hse06_ev": 0.55, "unpaired_electrons": 1}], "unpaired_electrons_tried_in_either_method": [1], "starts": {"HSE06": 4, "r²SCAN": 13}, "largest_force_ev_per_angstrom": 0.018, "relaxed_positions_of_atoms_that_moved_over_0.15_angstrom": {"O2": [4.47, 2.32, 6.94], "O3": [7.4, 2.2, 3.92], "O4": [6.85, 10.61, 2.61], "O7": [10.82, 9.07, 10.85], "O10": [11.58, 5.05, 2.57], "O18": [3.84, 7.15, 0.99], "O23": [11.53, 7.81, 6.72], "O28": [7.58, 9.19, 4.9], "O31": [0.97, 2.68, 1.69], "O34": [7.32, 1.41, 6.33], "O35": [4.46, 1.93, 1.71], "O36": [8.75, 4.66, 2.36], "O37": [9.19, -0.1, 3.6], "O40": [9.8, 9.22, 2.0], "O44": [9.92, 6.21, 4.88], "O45": [2.64, 3.05, 11.06], "O49": [0.9, 5.09, -0.45], "O50": [8.21, 9.96, 0.2], "O51": [10.2, 3.66, 0.2], "O53": [5.35, 2.59, 10.81], "O54": [3.72, 8.15, 8.28], "O56": [5.23, 0.31, 5.01], "O57": [0.67, 10.97, 3.58], "O60": [2.7, 5.98, 7.25], "Sr68": [1.48, 6.71, 1.35], "Sr70": [2.31, 0.59, 1.8], "Sr71": [1.42, 6.73, 9.15], "Sr74": [10.24, 9.37, 5.15], "Sr75": [10.44, 9.16, 8.5], "Sr76": [5.78, 6.84, 10.87], "Sr80": [1.95, 7.32, 5.25], "Sr81": [4.91, 2.53, 3.99], "Ti100": [10.14, 5.03, 1.38], "In105": [7.31, 0.12, 4.55]}}, {"charge": "−1", "unpaired_electrons": 0, "lowest_of_the_charges_tried_at_fermi_levels": "above 1.26 eV and below 3.56 eV", "formation_energy_in_r2scan_ev": 7.47, "correction_included_in_hse06_ev": 0.05, "bonds_of_the_added_In": "O at 1.99, O at 2.05, O at 2.14, O at 2.22, O at 2.35 Å", "other_minima": [{"uncorrected_energy_over_this_in_hse06_ev": 0.17, "unpaired_electrons": 0}], "unpaired_electrons_tried_in_either_method": [0], "starts": {"HSE06": 2, "r²SCAN": 14}, "largest_force_ev_per_angstrom": 0.021, "relaxed_positions_of_atoms_that_moved_over_0.15_angstrom": {"O2": [4.27, 2.31, 7.41], "O3": [7.7, 2.1, 3.94], "O4": [6.96, 10.61, 2.88], "O6": [11.13, -0.63, 6.46], "O7": [10.56, 9.36, 11.13], "O8": [5.92, 5.07, 3.58], "O9": [5.11, 5.04, 6.39], "O10": [11.58, 5.23, 2.64], "O11": [4.19, 10.18, 1.9], "O13": [3.22, 4.66, 2.2], "O14": [4.46, 5.42, 9.21], "O16": [1.17, 1.58, 7.15], "O17": [5.03, 7.65, 6.23], "O18": [3.75, 7.28, 0.94], "O19": [5.46, 4.82, 0.81], "O20": [0.44, 8.42, 3.49], "O22": [9.91, 6.54, 0.7], "O23": [11.42, 7.62, 6.59], "O24": [1.64, 9.12, 1.17], "O26": [3.23, 9.38, 5.66], "O27": [11.29, 4.85, 6.56], "O28": [7.74, 9.65, 5.35], "O29": [4.11, 6.87, 3.82], "O31": [1.02, 2.87, 1.8], "O32": [8.26, 2.34, 9.55], "O33": [10.79, 3.24, 4.43], "O34": [7.07, 1.69, 6.65], "O35": [4.73, 2.05, 1.77], "O36": [9.14, 4.26, 1.94], "O37": [10.02, -0.51, 2.91], "O38": [-1.79, 1.8, 7.47], "O39": [2.7, 10.79, 11.02], "O40": [8.99, 8.57, 2.08], "O41": [7.03, 7.11, 4.95], "O42": [8.43, 0.99, 1.16], "O43": [3.8, 11.0, 7.75], "O45": [2.7, 2.82, 11.31], "O46": [1.16, 8.64, 9.94], "O47": [6.18, 7.19, 1.89], "O48": [1.02, 3.65, 9.46], "O49": [0.97, 5.26, 0.09], "O50": [8.12, 9.94, 0.2], "O51": [10.67, 3.43, -0.15], "O52": [2.72, 2.58, 4.14], "O53": [5.44, 2.66, 10.8], "O54": [3.83, 8.07, 8.48], "O55": [6.01, 9.76, 7.18], "O56": [5.1, 0.54, 5.22], "O57": [1.32, 11.08, 3.48], "O58": [8.77, 7.87, 7.06], "O59": [0.26, 11.33, 9.48], "O60": [2.65, 6.03, 7.23], "O61": [5.09, 9.38, 11.05], "O62": [0.27, 11.21, 0.93], "O63": [6.22, 0.72, 8.76], "Sr66": [2.32, 0.38, 5.39], "Sr67": [8.22, 6.39, 2.91], "Sr68": [1.53, 6.88, 1.82], "Sr69": [2.59, 1.34, 9.21], "Sr70": [2.46, 0.87, 1.58], "Sr71": [1.36, 6.35, 9.27], "Sr72": [10.29, 1.92, 2.51], "Sr73": [7.73, 3.33, 0.23], "Sr74": [10.11, 9.06, 4.96], "Sr76": [5.64, 6.88, 10.77], "Sr77": [9.71, 0.58, 10.77], "Sr78": [8.67, 3.38, 5.65], "Sr79": [2.21, 3.75, 6.62], "Sr81": [5.22, 2.77, 3.99], "Sr82": [10.15, 3.86, 8.86], "Sr83": [5.9, 0.24, 0.5], "Sr84": [6.85, 9.63, 9.45], "Ti85": [10.21, 6.32, 6.81], "Ti86": [0.96, 10.04, 10.99], "Ti87": [4.2, 9.27, 7.18], "Ti90": [0.37, 10.0, 2.52], "Ti92": [7.07, 8.26, 6.45], "Ti93": [3.71, 9.17, 0.54], "Ti94": [4.36, 3.4, 11.98], "Ti95": [9.26, 8.32, 0.22], "Ti96": [5.21, 0.83, 7.14], "Ti98": [11.24, 0.76, 7.51], "Ti99": [0.97, 3.66, 11.26], "Ti100": [10.55, 4.94, 1.11], "Ti101": [8.03, 1.18, 8.21], "Ti102": [8.52, 10.46, 2.03], "Ti103": [5.43, 6.15, 4.99], "Ti104": [1.93, 3.83, 3.1], "In105": [7.17, 0.34, 4.73]}}, {"charge": "−2", "unpaired_electrons": 1, "carriers": "on or beside the defect", "formation_energy_in_r2scan_ev": 10.48, "correction_included_in_hse06_ev": 0.23, "bonds_of_the_added_In": "O at 2.05, O at 2.17, O at 2.24, Sr at 3.47 Å", "atoms_with_most_spin": [{"atom": "In105", "spin": 0.51}, {"atom": "O3", "spin": 0.15, "from_the_added_atom_angstrom": 2.1, "bonds": "In at 2.05, Sr at 2.38, Sr at 2.46, Sr at 2.67 Å"}], "unpaired_electrons_tried_in_either_method": [1], "starts": {"HSE06": 2, "r²SCAN": 21}, "largest_force_ev_per_angstrom": 0.034, "relaxed_positions_of_atoms_that_moved_over_0.15_angstrom": {"O1": [8.2, 7.87, 10.13], "O2": [4.13, 2.41, 7.63], "O3": [7.83, 2.01, 4.05], "O4": [6.96, 10.63, 2.98], "O6": [11.19, -0.49, 6.41], "O7": [10.51, 9.36, 11.07], "O9": [4.7, 4.91, 6.5], "O10": [11.21, 5.56, 2.73], "O11": [4.24, 10.1, 1.81], "O12": [8.7, 5.15, 7.52], "O13": [3.23, 4.5, 2.04], "O14": [4.24, 5.62, 9.34], "O15": [10.38, 6.47, 8.82], "O16": [1.13, 1.69, 7.21], "O18": [3.76, 7.23, 0.89], "O20": [0.41, 8.45, 3.56], "O21": [6.49, 6.83, 8.21], "O22": [9.67, 6.53, 0.6], "O24": [1.59, 9.04, 1.19], "O25": [8.9, 10.94, 8.69], "O26": [3.38, 9.44, 5.46], "O28": [7.62, 8.52, 4.73], "O31": [0.98, 2.86, 2.04], "O32": [8.25, 2.31, 9.67], "O33": [10.68, 3.36, 4.52], "O34": [6.9, 2.23, 6.95], "O35": [4.74, 1.92, 1.64], "O36": [8.99, 4.3, 1.99], "O37": [9.98, -0.49, 2.89], "O38": [-1.83, 1.92, 7.5], "O39": [2.68, 10.75, 11.03], "O40": [9.0, 8.62, 2.02], "O41": [7.02, 6.06, 5.36], "O42": [8.36, 1.01, 1.17], "O44": [9.8, 6.1, 5.01], "O45": [2.57, 2.74, 11.41], "O46": [1.19, 8.65, 9.94], "O48": [0.96, 3.73, 9.64], "O49": [0.84, 5.27, 0.31], "O50": [8.05, 9.96, 0.18], "O51": [10.63, 3.39, 0.02], "O52": [2.9, 2.46, 4.2], "O53": [5.29, 2.67, 10.68], "O54": [4.04, 8.29, 8.3], "O55": [6.29, 9.49, 6.86], "O56": [5.32, 0.6, 5.39], "O57": [1.29, 11.07, 3.49], "O58": [8.72, 7.84, 7.17], "O59": [0.24, 11.36, 9.46], "O60": [2.55, 6.24, 7.33], "O63": [6.23, 0.62, 8.72], "Sr64": [5.26, 8.96, 3.65], "Sr65": [5.94, 3.9, 8.61], "Sr66": [2.19, 0.35, 5.46], "Sr67": [8.26, 6.55, 3.1], "Sr68": [1.61, 6.82, 2.04], "Sr69": [2.53, 1.34, 9.25], "Sr70": [2.47, 0.76, 1.58], "Sr71": [1.4, 6.31, 9.49], "Sr72": [10.1, 1.99, 2.66], "Sr74": [10.07, 9.1, 4.99], "Sr76": [5.73, 6.87, 10.88], "Sr77": [9.69, 0.57, 10.79], "Sr78": [8.47, 3.65, 5.64], "Sr79": [2.29, 3.88, 6.67], "Sr80": [1.93, 7.53, 5.39], "Sr81": [5.41, 2.44, 3.82], "Sr82": [10.12, 3.88, 9.0], "Sr83": [5.87, 0.19, 0.26], "Ti86": [0.95, 10.0, 11.04], "Ti87": [4.43, 9.38, 6.92], "Ti88": [4.26, 6.51, 7.79], "Ti89": [-0.32, 4.89, 4.67], "Ti90": [0.33, 9.99, 2.54], "Ti92": [7.11, 7.79, 6.27], "Ti93": [3.72, 9.09, 0.46], "Ti95": [9.19, 8.36, 0.18], "Ti96": [5.23, 1.1, 7.2], "Ti98": [11.19, 0.86, 7.52], "Ti99": [0.87, 3.67, 11.43], "Ti100": [10.4, 5.04, 1.18], "Ti101": [8.02, 1.31, 8.23], "Ti102": [8.46, 10.49, 2.03], "Ti103": [5.24, 5.84, 5.07], "Ti104": [2.11, 3.68, 3.18], "In105": [7.39, 0.19, 4.88]}}, {"charge": "−3", "unpaired_electrons": 0, "carriers": "on or beside the defect", "lowest_of_the_charges_tried_at_fermi_levels": "above 3.56 eV", "formation_energy_in_r2scan_ev": 13.0, "correction_included_in_hse06_ev": 0.67, "bonds_of_the_added_In": "O at 2.10, O at 2.50, Sr at 3.31 Å", "unpaired_electrons_tried_in_either_method": [0, 2], "starts": {"HSE06": 2, "r²SCAN": 44}, "largest_force_ev_per_angstrom": 0.023, "relaxed_positions_of_atoms_that_moved_over_0.15_angstrom": {"O1": [8.2, 7.86, 10.13], "O2": [4.13, 2.41, 7.63], "O3": [7.84, 2.13, 3.98], "O4": [6.95, 10.64, 2.84], "O6": [11.25, -0.51, 6.44], "O7": [10.53, 9.37, 11.06], "O8": [5.55, 4.77, 3.55], "O9": [4.65, 4.89, 6.49], "O10": [11.21, 5.58, 2.72], "O11": [4.22, 10.08, 1.85], "O12": [8.73, 5.15, 7.53], "O13": [3.22, 4.53, 2.0], "O14": [4.22, 5.58, 9.33], "O15": [10.41, 6.48, 8.81], "O16": [1.18, 1.69, 7.2], "O17": [5.02, 7.45, 6.04], "O18": [3.76, 7.22, 0.87], "O20": [0.41, 8.46, 3.56], "O21": [6.49, 6.76, 8.21], "O22": [9.7, 6.55, 0.58], "O24": [1.6, 9.03, 1.18], "O26": [3.4, 9.44, 5.5], "O28": [7.6, 8.39, 4.71], "O31": [0.98, 2.88, 2.02], "O32": [8.27, 2.32, 9.63], "O33": [10.7, 3.38, 4.51], "O34": [6.91, 2.28, 6.93], "O35": [4.74, 1.93, 1.62], "O36": [9.0, 4.31, 1.95], "O37": [10.01, -0.48, 2.88], "O38": [-1.78, 1.92, 7.48], "O39": [2.71, 10.75, 11.04], "O40": [9.02, 8.62, 2.01], "O41": [6.99, 5.97, 5.38], "O42": [8.39, 1.03, 1.13], "O43": [3.98, 10.99, 7.72], "O44": [9.79, 6.09, 5.01], "O45": [2.58, 2.74, 11.39], "O46": [1.2, 8.67, 9.91], "O48": [0.98, 3.77, 9.63], "O49": [0.85, 5.28, 0.31], "O50": [8.08, 9.97, 0.15], "O51": [10.65, 3.4, -0.01], "O52": [2.91, 2.47, 4.16], "O53": [5.3, 2.66, 10.66], "O54": [4.06, 8.25, 8.35], "O55": [6.28, 9.41, 6.89], "O56": [5.25, 0.63, 5.41], "O57": [1.33, 11.06, 3.51], "O58": [8.72, 7.82, 7.18], "O59": [0.28, 11.38, 9.47], "O60": [2.54, 6.26, 7.33], "O61": [5.12, 9.31, 10.98], "O63": [6.29, 0.61, 8.67], "Sr64": [5.33, 9.03, 3.72], "Sr65": [5.96, 3.9, 8.6], "Sr66": [2.29, 0.38, 5.46], "Sr67": [8.27, 6.54, 3.08], "Sr68": [1.63, 6.82, 2.06], "Sr69": [2.58, 1.32, 9.24], "Sr70": [2.48, 0.78, 1.59], "Sr71": [1.42, 6.33, 9.51], "Sr72": [10.07, 2.02, 2.67], "Sr74": [10.02, 9.12, 4.99], "Sr76": [5.71, 6.86, 10.86], "Sr77": [9.72, 0.59, 10.78], "Sr78": [8.47, 3.72, 5.62], "Sr79": [2.29, 3.88, 6.68], "Sr80": [1.93, 7.56, 5.38], "Sr81": [5.48, 2.38, 3.81], "Sr82": [10.15, 3.88, 8.98], "Sr83": [5.89, 0.17, 0.32], "Ti86": [0.97, 10.0, 11.04], "Ti87": [4.44, 9.37, 6.98], "Ti88": [4.25, 6.48, 7.79], "Ti89": [-0.31, 4.91, 4.67], "Ti90": [0.34, 10.0, 2.56], "Ti92": [7.1, 7.74, 6.27], "Ti93": [3.73, 9.09, 0.48], "Ti95": [9.21, 8.37, 0.17], "Ti96": [5.25, 1.12, 7.17], "Ti98": [11.24, 0.86, 7.52], "Ti99": [0.89, 3.68, 11.42], "Ti100": [10.42, 5.05, 1.16], "Ti101": [8.06, 1.3, 8.19], "Ti102": [8.47, 10.5, 2.01], "Ti103": [5.21, 5.81, 5.06], "Ti104": [2.12, 3.7, 3.16], "In105": [7.71, 0.34, 5.06]}}]}